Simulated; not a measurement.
{"formula": "CdZnO2", "space_group": "R3m", "property": "Bader charges", "method": {"name": "r²SCAN, with Bader's analysis of the density", "program": "our DFT code", "known_error": "In our tests on over 100 crystals, our DFT code's and VASP's mean charges of an element differed by 0.01 e in the median, and by about 0.3 e at most, in perchlorates, where our DFT code's match a calculation with all the electrons."}, "notes": ["A Bader charge is not an oxidation state: in a salt it's usually smaller, and in an alloy it also counts how the atoms share the space.", "Our own script averages the atoms' charges, and gives any maximum of the density on a bond between two like atoms of a non-metal or metalloid to those atoms.", "The remaining notes are on the crystal's structure and ground state.", "The gap of an oxide of Zn, Cd, In or tetravalent Sn in r²SCAN is often half the real one."], "caution": "The crystal's structure or ground state is in some doubt; see the notes after the results.", "structure": {"cell": {"a": 3.363, "c": 17.013}, "sites": [["Cd", "3a", 0, 0, 0], ["Zn", "3a", 0, 0, 0.4973], ["O", "3a", 0, 0, 0.1288], ["O", "3a", 0, 0, 0.611]], "relaxed_in": "r²SCAN", "starting_structure": "a calculated one from the Alexandria database"}, "values": {"mean_charges_e": {"Cd": 1.18, "Zn": 1.28, "O": -1.23}, "mean_basin_volumes_Å3": {"Cd": 16.5, "Zn": 11.3, "O": 13.9}}, "ground_state": {"method": "r²SCAN", "program": "our DFT code", "energy_above_hull_meV_per_atom": 100, "magnetic_order": "none"}, "notes_on_the_results": {"notes": ["The remaining notes are on the crystal's structure and ground state.", "Another structure of this formula, one from Alexandria in space group Pna2_1, lies 59 meV per atom below the crystal."]}, "run_times": {"this_property": ["Our DFT code, r²SCAN single point with Bader charges (4 atoms, 864 k-points): 8 s on 4 vCPUs (AMD EPYC)."]}}